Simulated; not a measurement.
{"formula": "VFeCoIr", "space_group": "Pmmm", "property": "magnetic ground state among collinear orders", "method": {"name": "r²SCAN", "program": "dft", "known_error": "On metals of V to Ni other than oxides and halides in our tests, it told rightly whether a magnet has a net moment or is an antiferromagnet in 82 of 96, made strong magnets' net moments 14% too large on average, and gave moments to 13 of 22 that have no magnetic order. Its competing phases and elements may have used any of our builds. Put on one zero, their energies agreed within 0.13 meV per atom in nine of ten, but about one magnetic run in fifty ended in another state."}, "notes": ["The moments are spins alone, and a site's is that within a sphere whose radius is about 0.4 of its atom's shortest bond.", "The values with spin–orbit coupling rest on a further run, with no atom moved and the spins started along c. All the others leave it out.", "Moments that are too large can reverse the polarisation's sign, as they do in iron.", "r²SCAN puts the magnetic metals Cr, Fe and Co too low in energy beside many of their compounds, so one that has been made can seem unstable, most of all where that element is among its competing phases.", "In our tests r²SCAN made most magnetic metals' net moments too large, a few by over half. A weak moment can be several times too large, and even a large one may not be real."], "caution": "Some of these results are doubtful; see the notes after them.", "structure": {"cell": {"a": 3.622, "b": 3.681, "c": 3.749}, "sites": [["V", "1a", 0, 0, 0], ["Fe", "1g", 0, 0.5, 0.5], ["Co", "1d", 0.5, 0, 0.5], ["Ir", "1f", 0.5, 0.5, 0]], "relaxed_in": "r²SCAN", "starting_structure": "a calculated one from the Alexandria database"}, "values": {"magnetic_order": "ferrimagnetic", "kind_of_order_is_decided_in_this_method": true, "net_moment_μB_per_formula_unit": 2.74, "magnetisation_T": 0.64, "site_moments_μB": {"V": -1.42, "Fe": 2.75, "Co": 1.53, "Ir": 0.27}, "spin_polarisation_at_fermi_level_percent": -77, "with_spin_orbit": {"sizes_of_spin_moments_μB": {"V": 1.39, "Fe": 2.74, "Co": 1.51, "Ir": 0.27}, "net_spin_moment_μB_per_formula_unit": 2.73}, "without_it_on_the_same_k_points": {"sizes_of_spin_moments_μB": {"V": 1.42, "Fe": 2.75, "Co": 1.53, "Ir": 0.27}, "net_spin_moment_μB_per_formula_unit": 2.73}, "list_of_orders": [{"order": "the ground state's order (spins opposed in none of the Co–Fe pairs at 2.58 Å, all of the Co–V pairs at 2.61 Å and none of the Fe–Fe pairs at 3.75 Å)", "energy_meV_per_magnetic_atom": 0}, {"order": "Co opposed to Fe (spins opposed in all of the Co–Fe pairs at 2.58 Å, none of the Co–V pairs at 2.61 Å and none of the Fe–Fe pairs at 3.75 Å) (0.8 μB on V and 1.1 μB on Co)", "energy_meV_per_magnetic_atom": 58}, {"order": "spins opposed in half of the Co–Fe pairs at 2.58 Å, half of the Co–V pairs at 2.61 Å and none of the Fe–Fe pairs at 3.75 Å (0.5 μB on V and 1.2 μB on Co)", "energy_meV_per_magnetic_atom": 86}]}, "ground_state": {"method": "r²SCAN", "program": "dft", "energy_above_hull_meV_per_atom": 165}, "notes_on_the_results": {"notes": ["By their coarse meshes of k-points, the list's energies can be several meV off.", "The polarisation is averaged over about 0.1 eV, and is negative since it favours the minority spin.", "Spins are parallel out to 2.58 Å, and opposed in all of the Co–V pairs at 2.61 Å and in all of the Fe–V pairs at 2.63 Å.", "This is the lowest state found from 15 collinear starts. The list's distances and energies, per V or Fe or Co atom, are from rougher runs with fewer k-points, on the structure relaxed from parallel spins. Some spins of a parallel start turned over by themselves, so there is no relaxed parallel state to compare with. The list leaves out further states, from +87 up."]}}